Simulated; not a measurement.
{"formula": "Sr2SiS4", "space_group": "Pnma", "property": "effective masses", "method": {"name": "r²SCAN+rVV10 without spin–orbit coupling or phonons, as the bare bands' conductivity masses, averaged over each edge's carriers at 300 K", "program": "The DFT code and BoltzTraP2 26.3.1", "known_error": "In our tests against HSE06 with spin–orbit coupling, r²SCAN's mean masses were 8% off for the electrons of 12 semiconductors and 13% off for the holes of nine, which were mostly too light."}, "notes": ["A carrier's mass is the harmonic mean over directions.", "The distance to the next band is the least at one k-point, among the states within 0.1 eV of the edge.", "Coordinates of k are in the reciprocal axes of the conventional cell.", "The remaining notes are on the crystal's structure and ground state.", "The gap in r²SCAN+rVV10 is typically 20 to 30% too narrow, by our tests."], "caution": "The crystal's structure or ground state is in some doubt; see the notes after the results.", "values": {"electron_mass_mₑ": 1.1, "electron_masses_by_direction_mₑ": {"along b": 0.71, "along c": 0.75, "along a": 35}, "electron_density_of_states_mass_mₑ": 2.4, "effective_density_of_conduction_states_at_300_K_per_cm3": 9.2e+19, "conduction_bottom_at": "near k = (0, 0, 0.46)", "distance_to_the_next_conduction_band_eV": 0.0, "hole_mass_mₑ": 1.7, "hole_masses_by_direction_mₑ": {"along b": 1.2, "along c": 1.3, "along a": 9.6}, "hole_density_of_states_mass_mₑ": 3.0, "effective_density_of_valence_states_at_300_K_per_cm3": 1.3e+20, "valence_top_at": "near k = (0, 0, 0.46)", "distance_to_the_next_valence_band_eV": 0.0}, "structure": {"cell": {"a": 13.947, "b": 8.709, "c": 6.367}, "sites": [["Sr", "4a", 0, 0, 0], ["Sr", "4c", 0.2228, 0.25, 0.4723], ["Si", "4c", 0.4037, 0.25, 0.9065], ["S", "4c", 0.0467, 0.25, 0.7162], ["S", "4c", 0.4093, 0.25, 0.2388], ["S", "8d", 0.1696, 0.5553, 0.2801]], "relaxed_in": "r²SCAN+rVV10", "starting_structure": "a guess, made by putting other elements into another crystal's structure, and relaxing or resizing it with learned potentials"}, "ground_state": {"method": "r²SCAN+rVV10", "program": "dft", "energy_above_hull_meV_per_atom": 44, "magnetic_order": "none"}, "notes_on_the_results": {"notes": ["The remaining notes are on the crystal's structure and ground state.", "The crystal lies 44 meV per atom above another structure of this formula, one from the Materials Project in space group P2_1/m."]}, "run_times": {"this_property": ["r²SCAN+rVV10 single point with band energies, 6 runs (28 atoms, 12 k-points): from 12 s (bands at 24 k-points) to 60 s (bands at 320 k-points) on 16 vCPUs (AMD EPYC), summing to 3.3 min.", "r²SCAN+rVV10 single point with band energies (28 atoms, 12 k-points, bands at 1 k-point): 16 s on 4 vCPUs (AMD EPYC).", "BoltzTraP2, band interpolation and Boltzmann transport (28 atoms, 15 bands, 412 irreducible k-points): 15 s on 4 vCPUs (AMD EPYC).", "Together these used 55 vCPU-minutes."]}}